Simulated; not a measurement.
{"property": "capture of carriers at a defect's level", "host": "SiGe, ordered as zinc blende (the real alloy is random)", "formula": "SiGe", "space_group": "F-43m", "defect": "C on a site of Si next to a vacancy of Si", "symbol": "C_Si–v_Si", "level": "(-1/-2)", "series": ["Capture at the levels of C_Si–v_Si in SiGe, ordered as zinc blende (the real alloy is random)", "Capture at the (-1/-2) level of C_Si in SiGe, ordered as zinc blende (the real alloy is random), alone and with a neighbouring defect", "Capture at the (-1/-2) level of v_Si in SiGe, ordered as zinc blende (the real alloy is random), alone and with a neighbouring defect"], "method": "Every value is calculated by DFT, and not measured, in our plane-wave PAW DFT code. Each is under its method's name: the screened hybrid HSE06; DD-r²SCAN, which is r²SCAN with a share of 1/ε∞ = 0.081 of unscreened exact exchange; the middle-range hybrid HISS; or plain r²SCAN, whose gap is too narrow. The cell has 216 sites, on r²SCAN's lattice, with a shifted 2×2×2 k-mesh and smooth cutoffs centred on 390 eV (HSE06, DD-r²SCAN, HISS and r²SCAN). The defect's runs and the band edges take large frozen cores for Ge. Each charge's start came from a search of many sites, shapes and spins in r²SCAN and HSE06, on an earlier build. HSE06 relaxed those starts. To find two states that a downhill path joins, one charge's structure is then given the other charge and relaxed. Each method relaxed both states at those spins, and followed each along the line through the minima, with closed shells kept unpolarised. Lower electronic states were searched for at both minima's structures, and not at the other points. The points take a looser SCF tolerance than the default, which moved a test's energy by under 0.2 meV. Where the carrier leaves its orbital on the defect, the difference of the two curves is extended as a straight line. Levels have Kumagai and Oba's correction (Phys. Rev. B 89, 195205), and count from that method's own band edges. Cross-sections follow Alkauskas, Yan and Van de Walle (Phys. Rev. B 90, 075202), on each method's anharmonic curves. All take HSE06's electron–phonon coupling with the bands within 26 meV of the edge, uncorrected for the cell's charge, and a point charge's Sommerfeld factor at HSE06's harmonic mean mass. That analysis is by our own code. There is no spin–orbit coupling, dispersion term, vibrational entropy or narrowing of the gap by vibrations.", "lab_check": {"result": "This kind missed most of the marks that were set before it was compared with measurements. Only its levels passed. The figures are HSE06's, mostly for Si, Ge and GaN, and no gate oxide or silicon nitride was checked.", "levels": "Passed in HSE06 and DD-r²SCAN, and missed in the other two. 55 of 57 were found, and missed by 0.13 eV on average (10% of the gap), and by up to 0.67. DD-r²SCAN's missed by 0.13, HISS's by 0.18 and r²SCAN's by 0.28. Differences within a host missed by 0.14 eV, which is 90% of their mean size, though those over 0.2 eV had the right sign in 93% of pairs. The only three in oxides (Ga₂O₃ and ZnO) were all about 0.4 eV too shallow (34 to 71% of their depth). HSE06's gaps of GaN and AlN are 8% too narrow, and the other hybrids' 5 to 16% too wide. Oxides' gaps may be further off.", "relaxation_energies": "Missed. 20 were too large by 0.17 eV on average (53% of the measured mean), as an offset and not a factor, and the other hybrids' were larger still. In GaN about 0.07 eV of that comes from how the measured ones are defined. Changes within a host were good to 28%, and those over 0.1 eV had the right sign in 96% of pairs. Ten phonon energies were 37% too low, largely as they leave out the ions beyond the cell.", "light": "Missed. All 16 energies were too low, by 0.45 eV on average (17%; DD-r²SCAN's missed by 12% and HISS's by 11%) and by up to 1.3 in ZnO, though changes over 0.2 eV within a host all had the right sign. Ten widths in GaN were within 11% on average, but their order was unreliable.", "cross_sections": "Missed badly. 30 of 44 got a value. The 16 that release under three times their relaxation energy were off by a median factor of 10, and by up to 10⁵. The other 14 were off by a median factor of about 6,000, and by up to 10¹⁰ or more, nearly all too low, as were all 7 at attractive centres.", "barriers": "Missed. The cross-sections' own had a value for only 11, which missed by 0.02 eV on average, or as much as their size. Of the 16 classical barriers on the curves, 8 were under 0.1 eV, and the rest were 0.12 to 2.3 eV. So a high barrier or a small cross-section here doesn't show that the real capture is slow."}, "known_error": "A random sample, of 69 levels of 25 defects, was repeated in HSE06 in a cell about twice as large, at one k-point. In gaps over 2 eV the levels moved by 0.3% of the gap on average, the relaxation energies by 1.5% of their mean and the barriers by 5% of theirs. In narrower gaps those were 1.3%, 7% and 27%, the last mostly in a few cases. Cross-sections typically moved under twofold, but at worst by over 10⁵ (in Ge). By the later, fuller set of those repeats, about one in nine distances between the minima, and one in seven Huang–Rhys factors, moved by 10% or more. Searching 26 crossings in all coordinates changed their barriers by about 20% of their mean, and lowered 5 by over 0.1 eV. In a small cell, VASP's HSE06 repeated 172 sums of the two relaxation energies to 0.3% of their mean in the wider gaps, and to 0.5% in the narrower. In one more it ended in another electronic state, and was 55% higher. A barrier that rests on an extended curve is rough. Searching 61 defects again, with three times the random moves, found a lower state at 7 of their 183 stable charges (4%).", "definitions": "Q is the mass-weighted distance along the straight line from the higher charge's minimum (x = 0) to the lower's (x = 1). A charge's relaxation energy is its energy at the other's structure above its own minimum. Its phonon energy is from the cell's curvature along Q about that minimum, and its Huang–Rhys factor counts the phonons in its relaxation. A barrier on the curves is the least classical energy at which the two states meet, with the carrier at its band's edge. Tunnelling or a crossing off the line can make a real activation energy far lower, and a repulsive centre's field adds to it. Marcus's is (released − λ)²/4λ, for the mean relaxation energy λ, where the two are within twofold. A capture is inverted if it releases more than the final charge's relaxation energy. Light's energies are vertical ones, between the level and that band's edge. They're given where they lie in the gap and both charges keep the carrier on the defect, and don't show that it glows. A width is at half height, for a Gaussian. It takes one vibration along the line for all those in the cell, and so is narrower than they would give wherever soft and stiff ones both take part. A cross-section is for direct capture by many phonons alone, into one final structure, and is the coefficient over √(3kT/m), with the density-of-states mass. It leaves out capture through excited or hydrogen-like states, other vibrations, Auger capture and light, so a real one can be far larger. The carrier is taken to be in its band, though many oxides trap holes by themselves. A host's atom between the sites, with an empty site beside it, has sometimes just swung aside by about 1 Å, with its bonds whole. A small v is a vacancy.", "notes_with_values_in_HSE06_unless_they_name_another_method": ["Some of these results are doubtful; see the notes after them."], "band_gap_eV": {"HSE06": 1.09, "DD-r²SCAN": 1.1, "HISS": 1.35, "r²SCAN": 0.77}, "level_above_valence_band_eV": {"HSE06": 0.72, "DD-r²SCAN": 0.76, "HISS": 1.06, "r²SCAN": 0.54}, "distance_between_the_minima_u½Å": {"HSE06": 2.51, "DD-r²SCAN": 3.31, "HISS": 3.92, "r²SCAN": 2.19}, "longest_move_of_an_atom_Å": {"HSE06": 0.18, "DD-r²SCAN": 0.22, "HISS": 0.31, "r²SCAN": 0.14}, "states": [{"charge": -1, "net_spin_μB": 1, "structure_in_HSE06": "One C lies on a 4-fold site of Si, with 4 Ge at 2.06 to 2.10 Å. A 4-fold site of Si is empty, 4.01 Å from the C.", "relaxation_energy_eV": {"HSE06": 0.12, "DD-r²SCAN": 0.15, "HISS": 0.21, "r²SCAN": 0.1}, "phonon_energy_meV": {"HSE06": 13, "DD-r²SCAN": 12, "HISS": 11, "r²SCAN": 13}, "Huang_Rhys_factor": {"HSE06": 9.6, "DD-r²SCAN": 12.0, "HISS": 19.0, "r²SCAN": 7.4}}, {"charge": -2, "net_spin_μB": 0, "structure_in_HSE06": "One C lies on a 4-fold site of Si, with 4 Ge at 2.06 to 2.11 Å. A 4-fold site of Si is empty, 3.99 Å from the C.", "relaxation_energy_eV": {"HSE06": 0.14, "DD-r²SCAN": 0.23, "HISS": 0.27, "r²SCAN": 0.11}, "phonon_energy_meV": {"HSE06": 14, "DD-r²SCAN": 14, "HISS": 13, "r²SCAN": 14}, "Huang_Rhys_factor": {"HSE06": 10.0, "DD-r²SCAN": 17.0, "HISS": 21.0, "r²SCAN": 7.7}}], "electron_capture": {"reaction": "C_Si–v_Si(-1) + e⁻ → C_Si–v_Si(-2)", "centre": "repulsive", "energy_released_eV": {"HSE06": 0.37, "DD-r²SCAN": 0.34, "HISS": 0.29, "r²SCAN": 0.23}, "barrier_rests_on_an_extended_curve_in": "DD-r²SCAN, HISS and r²SCAN", "barrier_on_the_curves_eV": {"HSE06": 0.09, "DD-r²SCAN": 0.01, "HISS": 0.0, "r²SCAN": 0.03}, "Marcus's_barrier_eV": {"HSE06": 0.11, "DD-r²SCAN": 0.03, "HISS": 0.0, "r²SCAN": 0.04}, "emitted_light_eV": {"HSE06": 0.23, "DD-r²SCAN": 0.11, "r²SCAN": 0.13}, "its_width_at_0_K_eV": {"HSE06": 0.1, "r²SCAN": 0.09}, "absorbed_light_that_frees_the_carrier_eV": {"HSE06": 0.49, "DD-r²SCAN": 0.48, "HISS": 0.5, "r²SCAN": 0.33}, "direct_multiphonon_cross_section_at_300_K_cm²": {"HSE06": 9.3e-18, "DD-r²SCAN": 9.6e-17, "r²SCAN": 4.2e-17}, "its_range_among_the_hybrids_in_decades": 1.0, "in_HSE06": {"coupling_eV_per_u½Å": 0.0052, "coupling_taken_at": "C_Si–v_Si(-2)", "Sommerfeld_factor_at_300_K": 0.045, "coefficient_at_300_K_cm³_per_s": 1.9e-10, "cross_section_cm²": {"150 K": 4.6e-19, "450 K": 3e-17}, "its_activation_energy_near_300_K_eV": 0.09}}, "hole_capture": {"reaction": "C_Si–v_Si(-2) + h⁺ → C_Si–v_Si(-1)", "centre": "attractive", "energy_released_eV": {"HSE06": 0.72, "DD-r²SCAN": 0.76, "HISS": 1.06, "r²SCAN": 0.54}, "barrier_rests_on_an_extended_curve_in": "HSE06 and r²SCAN", "barrier_on_the_curves_eV": {"HSE06": "0.9 to over 2.5, by where the extension begins", "DD-r²SCAN": "not found, as too few points count", "HISS": "not found, as too few points count", "r²SCAN": 0.67}, "Marcus's_barrier_eV": {"HSE06": 0.67, "DD-r²SCAN": 0.43, "HISS": 0.69, "r²SCAN": 0.47}, "emitted_light_eV": {"HSE06": 0.6, "DD-r²SCAN": 0.62, "HISS": 0.85, "r²SCAN": 0.44}, "its_width_at_0_K_eV": {"HSE06": 0.09, "DD-r²SCAN": 0.07, "HISS": 0.1, "r²SCAN": 0.08}, "absorbed_light_that_frees_the_carrier_eV": {"HSE06": 0.86, "DD-r²SCAN": 0.99, "HISS": 1.33, "r²SCAN": 0.65}, "doubts_on_the_cross_section": "An attractive centre often captures much faster through its hydrogen-like states.", "direct_multiphonon_cross_section_at_300_K_cm²": {"r²SCAN": 6.3e-21}, "in_HSE06": {"coupling_eV_per_u½Å": 0.018, "coupling_taken_at": "C_Si–v_Si(-1)", "Sommerfeld_factor_at_300_K": 11.0}}, "agreement_between_methods": {"the_level_lies": {"in the gap's upper half": "HSE06, DD-r²SCAN, HISS and r²SCAN"}, "the_electron's_capture_is": {"inverted": "HSE06, DD-r²SCAN, HISS and r²SCAN"}, "the_hole's_capture_is": {"inverted": "HSE06, DD-r²SCAN, HISS and r²SCAN"}, "range_of_λ_among_the_hybrids_as_percent_of_its_mean": 59}, "atoms_in_HSE06": {"orbital_that_takes_the_carrier": "By Löwdin's projections at x = 0.5 and one k-point, which can make like atoms differ, it has 24% on Ge7 (mostly p) and 21% on Ge6 (mostly p), and 16% on the half of the atoms that is furthest from the defect.", "bonds_and_near_distances_that_change_most_Å_from_-1_to_-2": ["Ge2–Ge7 3.434 → 3.212", "Ge2–Ge6 3.366 → 3.212", "Ge5–Ge7 3.505 → 3.356", "Ge6–Ge7 3.63 → 3.50", "Si2–Ge7 2.423 → 2.455", "Ge7–Si4 2.438 → 2.465", "Si5–Ge8 2.416 → 2.393", "Si1–Ge6 2.434 → 2.455", "Si6–Ge9 2.413 → 2.393", "Ge2–Si3 2.450 → 2.468"], "shortest_distances_between_a_vacancy's_neighbours_Å": ["Ge–Ge 3.37 → 3.21 (3.92 in the perfect crystal)", "Ge–Ge 3.43 → 3.21 (3.92 in the perfect crystal)", "Ge–Ge 3.46 → 3.36 (3.92 in the perfect crystal)", "Ge–Ge 3.51 → 3.36 (3.92 in the perfect crystal)", "Ge–Ge 3.63 → 3.50 (3.92 in the perfect crystal)", "Ge–Ge 3.88 → 3.81 (3.92 in the perfect crystal)"], "columns": "atom | place at x = 0, in Å from the defect's middle | move to x = 1, in Å | moments at x = 0 and 1, in μB", "nearest_atoms": ["C1 | -1.42 1.42 -0.01 | 0.01 -0.01 -0.01 | 0.00 0.00", "Ge1 | -2.59 2.59 1.21 | 0.01 -0.01 -0.01 | 0.00 0.00", "Ge2 | 2.65 -2.67 1.10 | -0.02 0.04 -0.04 | 0.00 0.00", "Ge3 | -2.58 0.18 -1.20 | 0.02 -0.02 -0.01 | 0.00 0.00", "Ge4 | -0.18 2.58 -1.20 | 0.02 -0.02 -0.01 | 0.00 0.00", "Ge5 | -0.09 0.08 0.91 | 0.02 -0.01 -0.01 | -0.02 0.00", "Ge6 | 0.14 -2.69 -1.15 | 0.04 0.02 0.12 | 0.22 0.00", "Ge7 | 2.71 -0.12 -1.19 | -0.04 -0.07 0.16 | 0.27 0.00", "Si1 | -1.28 -1.35 -2.60 | 0.03 -0.05 0.04 | 0.02 0.00", "Si2 | 1.35 1.30 -2.62 | 0.05 -0.04 0.05 | 0.03 0.00", "Si3 | 1.46 -4.12 2.68 | -0.01 0.02 -0.04 | 0.01 0.00", "Si4 | 4.14 -1.41 -2.68 | -0.03 0.04 0.04 | 0.03 0.00", "Si5 | -1.34 -4.16 0.04 | -0.02 -0.02 -0.05 | 0.05 0.00", "Si6 | 4.17 1.35 0.03 | 0.02 0.02 -0.04 | 0.05 0.00", "Ge8 | -2.73 -5.55 -1.37 | -0.03 -0.03 0.00 | 0.03 0.00", "Ge9 | 5.56 2.73 -1.37 | 0.02 0.02 0.00 | 0.03 0.00"]}, "curves_in_HSE06": {"columns": "x | Q in u½Å | the cell's energy in eV above its own minimum, of C_Si–v_Si(-1) | of C_Si–v_Si(-2). Brackets mark a point that the curve leaves out, as one charge's electrons are changing their state there or before it, and a dash one that wasn't obtained.", "points": ["-4.73 | -11.89 | 2.595 | –", "-3.54 | -8.89 | 1.443 | –", "-2.19 | -5.51 | 0.571 | (1.047)", "-1.06 | -2.66 | 0.141 | 0.564", "0.00 | 0.00 | 0.000 | 0.140", "0.25 | 0.63 | 0.008 | 0.079", "0.50 | 1.26 | 0.031 | 0.035", "0.75 | 1.88 | 0.070 | 0.009", "1.00 | 2.51 | 0.124 | 0.000", "1.98 | 4.97 | (0.431) | 0.150", "2.94 | 7.38 | (0.948) | 0.623", "3.85 | 9.66 | – | 1.429", "4.74 | 11.89 | – | 2.639"]}, "host_crystal": {"primitive_cell_Å": ["2.7734 -2.7734 0.0000", "-2.7734 0.0000 -2.7734", "2.7734 2.7734 0.0000"], "supercell_matrix": [[3, 6, 3], [3, 0, 3], [3, 0, -3]], "nearest_image_Å": 16.6, "means_over_directions_in_HSE06": {"optical_permittivity": 12.37, "static_permittivity": 12.4}, "masses_of_one_band_and_valley_in_HSE06": {"electron": {"density_of_states": 0.33, "harmonic_mean": 0.26}, "hole": {"density_of_states": 0.46, "harmonic_mean": 0.16}}}, "notes_on_the_results": {"notes_with_values_in_HSE06_unless_they_name_another_method": ["In the search for starts C_Si–v_Si(-1) had another spin within 0.1 eV, so its spin is undecided.", "The search for starts, in HSE06 or r²SCAN, met a state a little under its own lowest C_Si–v_Si(-2), at this charge or another, in which the host had rearranged further or another defect had formed. That state wasn't taken as a start.", "In the search for starts C_Si–v_Si(-2) had another spin within 0.1 eV, so its spin is undecided.", "At the other charge's structure C_Si–v_Si(-2) has a lower electronic state than the one whose values are given: by 0.06 eV in HSE06 (net spin 0 μB), 0.08 eV in DD-r²SCAN (net spin 0 μB) and 0.20 eV in HISS (net spin 2 μB).", "In HSE06 the range of the hole's barrier includes an extension from a point at which two orbitals seem to mix, which tends to be too high.", "In HISS an atom ended over 0.25 Å from its start, so the values are for another structure than HSE06's.", "In HISS a second electron changes its orbital between the two states, so a real capture probably passes through an excited state."]}, "run_times": ["HSE06 relaxation and search for lower electronic states in our DFT code, 3 runs (215 atoms): 55 to 128 s each on one H200.", "HSE06 in our DFT code: both charges' relaxations, the points of both curves, and the searches for lower electronic states (215 atoms): 416 s on one H200.", "HSE06 relaxation of the perfect supercell, and band edges in the primitive cell, in our DFT code (216 atoms): 18 s on one H200.", "HSE06 electron–phonon couplings with the band edges in our DFT code (215 atoms): 453 s on one H200.", "DD-r²SCAN in our DFT code: both charges' relaxations, the points of both curves, and the searches for lower electronic states (215 atoms): 661 s on one H200.", "DD-r²SCAN relaxation of the perfect supercell, and band edges in the primitive cell, in our DFT code (216 atoms): 28 s on one H200.", "HISS in our DFT code: both charges' relaxations, the points of both curves, and the searches for lower electronic states (215 atoms): 574 s on one H200.", "HISS relaxation of the perfect supercell, and band edges in the primitive cell, in our DFT code (216 atoms): 36 s on one H200.", "r²SCAN in our DFT code: both charges' relaxations, the points of both curves, and the searches for lower electronic states (215 atoms): 1,860 s on 32 vCPUs (AMD EPYC).", "r²SCAN relaxation of the perfect supercell, and band edges in the primitive cell, in our DFT code (216 atoms): 45 s on 32 vCPUs (AMD EPYC)."]}